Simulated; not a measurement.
{"formula": "LiCuI2", "space_group": "I-42d", "property": "Bader charges", "method": {"name": "r²SCAN+rVV10, with Bader's analysis of the density", "program": "our DFT code", "known_error": "In our tests on over 100 crystals, our DFT code's and VASP's mean charges of an element differed by 0.01 e in the median, and by about 0.3 e at most, in perchlorates, where our DFT code's match a calculation with all the electrons."}, "notes": ["A Bader charge is not an oxidation state: in a salt it's usually smaller, and in an alloy it also counts how the atoms share the space.", "Our own script averages the atoms' charges, and gives any maximum of the density on a bond between two like atoms of a non-metal or metalloid to those atoms.", "The values leave out spin–orbit coupling.", "The remaining notes are on the crystal's structure and ground state.", "r²SCAN binds monovalent Cu in halides too weakly against divalent Cu and the metal, by 0.3 to 0.5 eV for each Cu atom in our tests against measurement. So it makes the real CuCl, CuBr and CuI unstable, and halides with less Cu too stable.", "r²SCAN+rVV10 puts Cu's and Ag's filled d levels too high, so such a compound's gap is typically 1 to 2 eV too narrow, and can close.", "With spin–orbit coupling a gap in r²SCAN+rVV10 is usually too narrow, so it needn't be nearer the real one than the gap without."], "values": {"mean_charges_e": {"Li": 0.89, "Cu": 0.38, "I": -0.63}, "mean_basin_volumes_Å3": {"Li": 4.0, "Cu": 16.9, "I": 47.8}}, "structure": {"cell": {"a": 6.181, "c": 12.207}, "sites": [["Li", "4a", 0, 0, 0], ["Cu", "4b", 0, 0, 0.5], ["I", "8d", 0.2674, 0.25, 0.125]], "relaxed_in": "r²SCAN+rVV10", "starting_structure": "a calculated one from the Alexandria database"}, "ground_state": {"method": "r²SCAN+rVV10", "program": "our DFT code", "energy_above_hull_meV_per_atom": 30, "magnetic_order": "none"}, "run_times": {"this_property": ["Our DFT code, r²SCAN+rVV10 single point with Bader charges (8 atoms, 200 k-points): 52 s on 4 vCPUs (Intel Xeon)."]}}